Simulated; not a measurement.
{"property": "core-level binding energies and their shifts (XPS)", "surface": "hydroxylated β-Ga₂O₃(010), with 5.8 terminal OH and 5.8 bridging OH per nm²", "species": "HF (hydrogen fluoride), after a reaction on the surface. It is split into F (bonded to the surface's Ga) and H2O (with OH from the slab, with no bond to the surface). Within the adsorbate 1 F–H bond opened. Within the slab 1 Ga–O bond opened.", "structure_from": "r²SCAN+rVV10 in our DFT code relaxed it, after a search with a learned potential. That search was for the whole adsorbate and met this product on the way, so other products may lie lower, and the barrier to it wasn't calculated. In that functional it lies at -1.23 eV from the clean slab and the free adsorbate.", "series": ["Core levels of the products of the adsorption of the hydrides of C, N, O and F on hydroxylated β-Ga₂O₃(010), with 5.8 terminal OH and 5.8 bridging OH per nm², changing the element", "Core levels of the products of the adsorption of the hydrogen halides on hydroxylated β-Ga₂O₃(010), with 5.8 terminal OH and 5.8 bridging OH per nm², changing the halogen", "Core levels of the products of the adsorption of fluorinating gases on hydroxylated β-Ga₂O₃(010), with 5.8 terminal OH and 5.8 bridging OH per nm², changing the gas", "Core levels of the products of the adsorption of HF on hydroxylated crystalline oxides, changing the oxide", "Core levels of the products of the adsorption of HF on β-Ga₂O₃(010), changing how the surface is ended"], "slab": "The slab was cut from the bulk crystal, with 6 planes, of which the lowest 2 are held. Water was split on it, at places that were sought with the learned potential PET-MAD and ranked in r²SCAN+rVV10. Its back has the same ending, which is held too. Here its cell has 33 H, 88 O, 48 Ga and F in all, on 1.37 nm², which makes 0.73 of the added species per nm². The clean face is metastable, as a rearranged form of a slab of 168 atoms lies about 0.9 eV lower in r²SCAN+rVV10.", "definition": "A binding energy is the energy that takes one electron out of that atom's core shell, with the other electrons relaxed and the nuclei held, as in the main line of an X-ray photoelectron spectrum (XPS). It counts from the clean face's vacuum level, with the substrate's own lines held where they are on the clean face, as spectra are aligned in practice. A measured spectrum counts from the sample's Fermi level, and so lies several eV lower, so it's the distances between the lines here, the substrate's included, that compare with one. A shift is this line less the other, so that a positive one is a higher binding energy. Its initial-state part is the change in the depth of the shell's Kohn–Sham level without a hole, and its final-state part is the rest, which is negative where the hole is better screened. Satellites, multiplets and vibrations are left out.", "method": "Plane-wave PAW DFT in VASP 6.6.1, in r²SCAN, HSE06 and PBEsol, all on that one structure, with a cutoff of 450 eV, real-space projectors, Gaussian smearing of 0.05 eV, the Γ point, and the Coulomb kernel cut off across the vacuum. The PAW files are H, O, Ga_d and F. Each energy is the difference of two self-consistent total energies, with and without the hole (ΔSCF). The hole is spherical and has no spin, and the rest of the core is frozen. The runs have no spin. The electron leaves the slab. Our own classical correction turns the thin slab, with a hole in every cell, into a thick solid with one hole. It treats the hole as a charge in a layered dielectric (after Komsa and Pasquarello, Phys. Rev. Lett. 110, 095505, 2013), whose permittivity is the slab's own answer to a field in r²SCAN. With a hole the bands' fillings are held, with few or no empty bands, so VASP's warnings of too few bands and of their order are expected. The energy is minimised until a step gains under 3 meV, or for at most 16 steps (twice, if those still gain over 30), in PBEsol from the ground state's orbitals, and then in each other functional from the last one's. That aims at the state which grows out of the ground state, though where the hole pulls an empty level down, electrons can drift into it. Charges are Bader's, from critic2, and count the hole's own. They're only a rough guide to a shift, since a hole makes its atom's basin swell, and the border between two atoms of one element moves easily. So a species' gain of Bader electrons overstates what the hole draws from the slab, most of all where its atom is bonded to the surface. A bond here is a distance within about 0.4 Å of the sum of two covalent radii.", "scale": "The calculation gives only differences, so each functional is made to match one measured line of each element, which no shift depends on: F 1s at 694.31 eV in HF gas (as given by Beach, 1985); Ga 2p3/2 at 1116.4 eV from the Fermi level in gallium (as given by the X-Ray Data Booklet), with HSE06 made to match r²SCAN on GaMe3 gas instead; O 1s at 539.9 eV in H2O gas (as given by Ozaki et al., 2016). ", "known_errors": "Our lab check was on OH, water and small molecules on oxides, half of them on TiO₂. r²SCAN missed 14 measured shifts between two lines of one element in one sample by 0.30 eV on average, or 11% of their mean size (HSE06 by 0.31 eV and PBEsol by 0.29 eV), and by 1.1 at most, and had the right sign in 14 of the 14 of 0.2 eV or more. It missed 4 distances between lines of unlike elements by 0.34 eV on average, or 0.16% (HSE06 by 0.26 eV and PBEsol by 0.53 eV), and by 0.5 at most. That met our own marks. It had no case like this one, with such a species on this sort of substrate, so these values' errors may be larger. The scale of Ga is set in a metallic crystal, and carries over to other materials less well. On such scales r²SCAN's binding energies of gases were off from measurements by -0.1 to +0.1 eV for Sn, -1.2 to -0.3 eV for Ti, -1.1 to -0.3 eV for Cr, +0.3 to +0.4 eV for Fe and +0.2 to +0.9 eV for Co (at most 0.3%), and no other element was tested. A distance between such a line and another element's has that error too, and shifts between like compounds should be surer. On the molecules by which we chose the PAW files, r²SCAN's shifts differed on average from those of all-electron PySCF, whose whole core relaxes, by 0.03 eV for F (3%; 8 molecules; 0.01 eV in the final-state part alone), 0.04 eV for Ga (2%; 4 molecules; 0.29 eV in the final-state part alone) and 0.03 eV for O (2%; 8 molecules; 0.05 eV in the final-state part alone). In tests on a few insulators and semiconductors, a line moved by 0.03 eV on average and 0.16 at most with the holes twice as far apart, at the same coverage (21 holes, in PBEsol); by 0.03 eV on average and 0.10 at most with a thicker slab (9 holes, in PBEsol); by 0.01 eV on average and 0.08 at most with a finer k-mesh (15 holes, in PBEsol); by 0.03 eV on average and 0.13 at most with a cutoff of 600 eV and exact projectors (9 holes, in r²SCAN). Between our thin slabs of one compound, the distance of the substrate's own lines from each other varies by up to about 0.4 eV (0.7 in SrTiO₃). No shift of a surface species from a free molecule was checked against measurements, and such a one also has the error of the face's vacuum level. The lines are for this coverage, and include the field of the species in the other cells. In three PBEsol tests outside metals, a quarter of the coverage moved a line by 0.14 to 0.37 eV, or 14 to 27% of the species' change to the vacuum level. A line also depends on its structure: bonds 0.02 Å shorter moved one molecule's Hf 4f by 0.22 eV.", "substrate": {"about": "Its own lines are of a hole on one atom near the clean slab's middle, which is only 6 Å under its outermost atoms, moved by their initial-state shifts to the mean of that element's atoms there.", "binding_energy_eV": {"Ga 2p3/2": {"r²SCAN": 1122.49, "HSE06": 1122.66, "PBEsol": 1122.23}, "O 1s": {"r²SCAN": 535.74, "HSE06": 535.76, "PBEsol": 535.77}}, "standard_deviation_of_those_atoms'_levels_in_r²SCAN_eV": {"Ga": 0.1, "O": 0.19}, "electronic_permittivity_in_the_slab's_middle_in_r²SCAN": 3.7, "change_of_the_vacuum_level_from_the_clean_face's_in_r²SCAN_eV": -0.05}, "lines": [{"line": "F 1s", "atom": "F1", "which_is": "F, bonded to Ga of the surface", "atoms_like_it_with_itself": 1, "bond_lengths_ang": {"surface Ga": [1.83]}, "hydrogen_bonds": ["accepted from O, 1.77 Å from the H"], "height_over_the_clean_face's_outermost_heavy_atom_ang": -0.4, "binding_energy_eV": {"r²SCAN": 689.39, "HSE06": 689.34, "PBEsol": 689.35}, "shifts": [{"from": "free HF's F bonded to H", "eV": {"r²SCAN": -4.92, "HSE06": -4.97, "PBEsol": -4.96}, "initial-state_part_in_r²SCAN_eV": -1.5, "final-state_part_in_r²SCAN_eV": -3.42}], "in_r²SCAN": {"bader_charge_without_and_with_the_hole_e": [-0.77, 0.0], "species'_gain_of_bader_electrons_with_the_hole": 0.23, "correction_for_the_hole's_images_already_included_eV": 2.43}}, {"line": "Ga 2p3/2", "atom": "Ga2", "which_is": "surface Ga bonded to 4 O, and to F of the species", "atoms_like_it_with_itself": 1, "bond_lengths_ang": {"O": [1.86, 1.88, 1.92, 2.09], "species F": [1.83]}, "height_over_the_clean_face's_outermost_heavy_atom_ang": -1.9, "binding_energy_eV": {"r²SCAN": 1122.84, "HSE06": 1123.03, "PBEsol": 1122.57}, "shifts": [{"from": "the substrate's own line", "eV": {"r²SCAN": 0.35, "HSE06": 0.36, "PBEsol": 0.35}, "initial-state_part_in_r²SCAN_eV": 0.06, "final-state_part_in_r²SCAN_eV": 0.29}], "in_r²SCAN": {"bader_charge_without_and_with_the_hole_e": [1.99, 2.39], "correction_for_the_hole's_images_already_included_eV": 2.29}}, {"line": "O 1s", "atom": "O3", "which_is": "surface O bonded to 2 H", "atoms_like_it_with_itself": 1, "bond_lengths_ang": {"H": [0.96, 0.99]}, "hydrogen_bonds": ["accepted from O, 1.86 Å from the H", "donated to F, 1.77 Å from the H"], "height_over_the_clean_face's_outermost_heavy_atom_ang": -0.2, "binding_energy_eV": {"r²SCAN": 539.03, "HSE06": 539.04, "PBEsol": 538.88}, "shifts": [{"from": "the substrate's own line", "eV": {"r²SCAN": 3.29, "HSE06": 3.29, "PBEsol": 3.11}, "initial-state_part_in_r²SCAN_eV": 1.37, "final-state_part_in_r²SCAN_eV": 1.92}], "in_r²SCAN": {"bader_charge_without_and_with_the_hole_e": [-1.35, -0.92], "correction_for_the_hole's_images_already_included_eV": 2.51}}], "agreement_of_the_functionals": {"shifts_whose_sign_they_agree_on": 3, "shifts_whose_sign_they_disagree_on": 0, "their_mean_span": "0.09 eV, or 3% of the shifts' mean size"}, "clean_face's_top_atoms'_binding_energies_in_r²SCAN_eV": ["O bonded to H and Ga, 0.2 Å deep: 536.30", "O bonded to H and Ga, 0.6 Å deep: 536.90", "Ga bonded to 4 O, 1.6 Å deep: 1122.52", "O bonded to H and 2 Ga, 1.7 Å deep: 536.92", "Ga bonded to 5 O, 1.9 Å deep: 1122.60", "Ga bonded to 6 O, 3.2 Å deep: 1122.49", "O bonded to 3 Ga, 1.9 Å deep: 535.66", "O bonded to 4 Ga, 3.3 Å deep: 535.92", "Ga bonded to 4 O, 3.4 Å deep: 1122.70"], "structure": {"about": "In Å, with z along the outward normal. The atoms with lines are numbered, and the rest of the species and the slab's nearest atoms follow.", "cell_ang": [[11.595, 0.0, 0.0], [-2.913, 11.854, 0.0], [0.0, 0.0, 23.0]], "atoms": ["F1 0.00 0.00 0.00", "Ga2 -1.11 0.05 -1.46", "O3 2.70 0.20 0.23", "H 2.79 0.48 1.14", "H 1.77 -0.11 0.14", "O -0.04 0.04 -2.99", "H 2.08 1.68 -0.72", "O -1.51 -1.79 -1.38", "O -1.41 1.93 -1.29", "O -2.70 -0.03 -2.81", "Ga 4.56 0.06 -1.40", "H -0.84 2.40 -0.62", "H 2.15 -2.29 -0.56", "O 1.57 2.05 -1.46", "O 1.58 -2.00 -1.30", "O 4.30 2.00 -1.30", "Ga -1.35 0.10 -4.43", "O 4.25 -1.81 -1.40", "Ga -2.90 -2.04 -2.74", "H 5.71 -0.02 0.81", "O 3.10 -0.03 -2.83", "Ga -0.07 -2.89 -1.17", "Ga 1.54 0.93 -2.93", "O 5.95 0.10 -0.11", "Ga -1.51 3.00 -2.83", "H 4.86 2.50 -0.64", "O -1.55 -1.88 -4.34"]}, "run_times": ["the ground state of a slab in VASP, in PBEsol and then r²SCAN and then HSE06, with its answer to a field (170 atoms): 3,108 s on 16 vCPUs (AMD EPYC).", "a core hole of a slab in VASP, in PBEsol and then r²SCAN and then HSE06, 3 runs (170 atoms): 2,444 to 3,107 s each on 16 vCPUs (AMD EPYC, Intel Xeon)."]}